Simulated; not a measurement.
{"formula": "Tm3Os", "space_group": "Pnma", "property": "surface energy and work function", "of": {"face": "(1 0 0)", "termination": "2 Tm, with Os at 0.41 Å beneath it as cut"}, "method": {"name": "r²SCAN on a slab", "program": "our DFT code", "known_error": "In our r²SCAN tests, work functions were 0.2 eV too low on average and up to 0.7 (37 faces of 16 crystals), and five elements' mean surface energies within 21% of measurement; compounds' are untested."}, "notes": ["The surface stress is rough: in our test on one face of a metal, it went from 0.8 to 1.9 N/m with the mesh and the thickness.", "The cut breaks 21.9 Tm–Tm (3.47 to 3.64 Å) and 10.9 Tm–Os (2.69 to 2.91 Å) bonds per nm², for the two new faces together.", "The slab is bare and stoichiometric. A learned potential (PET-OMat) chose its cut and starting positions, from which r²SCAN relaxed it. A reconstruction may have been missed, and no other thickness was tried.", "The values leave out spin–orbit coupling.", "The remaining notes are on the crystal's structure and ground state.", "Tm is calculated as trivalent, with its 4f electrons held in the core, so their moment and levels are left out. Its PAW file is pslibrary's, regenerated with an added f projector that was set by agreement with VASP.", "The ground state's values with spin–orbit coupling are our DFT code's without it, plus the changes that VASP finds in r²SCAN, since our DFT code can't add it with our PAW files that hold 4f electrons in the core."], "caution": "Some of these results are doubtful; see the notes after them.", "values": {"surface_energy_J_per_m2": 1.25, "work_function_eV": 2.94, "tensile_surface_stress_averaged_over_directions_N_per_m": 1.1, "outer_atoms_move_out_from_slab_middle_A": {"Tm": {"least": -0.29, "greatest": 0.09}}}, "structure": {"cell": {"a": 7.285, "b": 8.846, "c": 6.202}, "sites": [["Tm", "4c", 0.0406, 0.25, 0.1265], ["Tm", "8d", 0.1739, 0.0626, 0.6679], ["Os", "4c", 0.3831, 0.25, 0.9642]], "relaxed_in": "r²SCAN", "starting_structure": "a calculated one from the Materials Project", "slab": {"atoms": 64, "thickness_A": 14.6, "surface_cell": {"a": 10.8, "b": 10.8, "gamma": 70.1}}}, "ground_state": {"method": "r²SCAN", "program": "our DFT code", "energy_above_hull_meV_per_atom": 0, "magnetic_order_without_4f_moments": "none"}, "notes_on_the_results": {"notes": ["Relaxing forms new Tm–Os bonds of 2.77 Å in place of severed ones, and doubles the face's cell.", "It moves Os atoms by up to 1.9 Å, so the values are of a face that has rearranged, and may no longer end as it was cut."]}, "run_times": {"this_property": ["The learned potential PET-OMat, first guess at the structure, which DFT may not use (16 atoms): 8 s on 4 vCPUs (Intel Xeon).", "The learned potential PET-OMat, screening and relaxations of candidate slabs, 3 runs (at most 112 atoms): from 45 s (1 face) to 5.0 min (14 faces) on 16 vCPUs, summing to 7.1 min.", "Our DFT code, r²SCAN relaxation in a fixed cell, 4 runs (cell with vacuum): from 41 s (32 atoms, 30 k-points, 5 steps) to 4.2 min (64 atoms, 16 k-points, 8 steps) on 16 vCPUs, summing to 7.3 min.", "Our DFT code, r²SCAN single point, 7 runs: from 29 s (16 atoms, 616 k-points) to 5.2 min (64 atoms, 25 k-points, cell with vacuum) on 16 vCPUs, summing to 10 min.", "Together these used 6.6 vCPU-hours.", "These runs were for 4 cuts of its faces together."]}}